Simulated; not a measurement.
{"formula": "TiNiRhGa", "space_group": "I-4m2", "property": "Bader charges", "method": {"name": "r²SCAN, with Bader's analysis of the density", "program": "our DFT code", "known_error": "In our tests on over 100 crystals, our DFT code's and VASP's mean charges of an element differed by 0.01 e in the median, and by about 0.3 e at most, in perchlorates, where our DFT code's match a calculation with all the electrons."}, "notes": ["A Bader charge is not an oxidation state: in a salt it's usually smaller, and in an alloy it also counts how the atoms share the space.", "Our own script averages the atoms' charges, and gives any maximum of the density on a bond between two like atoms of a non-metal or metalloid to those atoms.", "Electrons between the atoms, as in an electride, count as an atom's unless the density has a maximum there."], "values": {"mean_charges_e": {"Ti": 1.44, "Ni": -0.46, "Rh": -1.1, "Ga": 0.11}, "mean_basin_volumes_Å3": {"Ti": 9.3, "Ni": 13.1, "Rh": 17.9, "Ga": 12.9}}, "structure": {"cell": {"a": 3.884, "c": 7.041}, "sites": [["Ti", "2a", 0, 0, 0], ["Ni", "2c", 0, 0.5, 0.25], ["Rh", "2d", 0, 0.5, 0.75], ["Ga", "2b", 0, 0, 0.5]], "relaxed_in": "r²SCAN", "starting_structure": "a calculated one from the Alexandria database"}, "ground_state": {"method": "r²SCAN", "program": "our DFT code", "energy_above_hull_meV_per_atom": 33, "magnetic_order": "none"}, "run_times": {"this_property": ["Our DFT code, r²SCAN single point with Bader charges (4 atoms, 3,888 k-points): 33 s on 4 vCPUs (AMD EPYC)."]}}